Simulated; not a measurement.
{"formula": "Zr6PdBi2", "space_group": "P-62m", "property": "surface energy and work function", "of": {"face": "(1 0 -1 0)", "termination": "Zr, with Bi at 0.46 Å beneath it as cut"}, "method": {"name": "r²SCAN on a slab", "program": "dft", "known_error": "In our r²SCAN tests, work functions were 0.2 eV too low on average and up to 0.7 (37 faces of 16 crystals), and five elements' mean surface energies within 21% of measurement; compounds' are untested."}, "notes": ["The surface stress is rough: in our test on one face of a metal, it went from 0.8 to 1.9 N/m with the mesh and the thickness.", "The cut breaks 20.2 Zr–Bi (3.06 Å) and 13.5 Zr–Zr (3.37 Å) bonds per nm², for the two new faces together.", "The slab is bare and stoichiometric. A learned potential (PET-OMat) chose its cut and starting positions, from which r²SCAN relaxed it. A reconstruction may have been missed, and no other thickness was tried.", "The values leave out spin–orbit coupling."], "values": {"surface_energy_J_per_m2": 1.44, "work_function_eV": 3.88, "tensile_surface_stress_averaged_over_directions_N_per_m": 0.5, "outer_atoms_move_out_from_slab_middle_A": {"Zr": -0.36}}, "structure": {"cell": {"a": 7.961, "c": 3.73}, "sites": [["Zr", "3f", 0.4007, 0, 0], ["Zr", "3g", 0.7534, 0, 0.5], ["Pd", "1a", 0, 0, 0], ["Bi", "2d", "1/3", "2/3", 0.5]], "relaxed_in": "r²SCAN", "starting_structure": "a calculated one, made by putting other elements into a structure from the Materials Project or the Crystallography Open Database and relaxing it with the learned potential PET-OMat", "slab": {"atoms": 18, "thickness_A": 13.8, "surface_cell": {"a": 3.73, "b": 7.96, "gamma": 90.0}}}, "ground_state": {"method": "r²SCAN", "program": "dft", "energy_above_hull_meV_per_atom": 0, "magnetic_order": "none"}, "run_times": {"this_property": ["The learned potential PET-OMat, first guess at the structure, which DFT may not use (9 atoms): 11 s on 4 vCPUs (AMD EPYC).", "The learned potential PET-OMat, screening and relaxations of candidate slabs, 3 runs (at most 112 atoms): from 37 s (1 face) to 5.0 min (9 faces) on 16 vCPUs, summing to 6.4 min.", "r²SCAN relaxation in a fixed cell, 3 runs (cell with vacuum): from 22 s (18 atoms, 50 k-points, 5 steps) to 61 s (27 atoms, 25 k-points, 6 steps) on 16 vCPUs, summing to 1.9 min.", "r²SCAN single point, 3 runs (cell with vacuum): from 24 s (27 atoms, 49 k-points) to 95 s (27 atoms, 60 k-points) on 16 vCPUs, summing to 2.5 min.", "r²SCAN single point, 3 runs (9 atoms): from 66 s (882 k-points) to 3.8 min (1,050 k-points) on 4 vCPUs (Intel Xeon), summing to 7.3 min.", "Together these used 3.4 vCPU-hours.", "These runs were for 3 cuts of its faces together."]}}